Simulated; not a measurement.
{"formula": "Hf3O3N2", "space_group": "Cmcm", "property": "electric field gradients and quadrupole couplings", "method": {"name": "r²SCAN", "program": "dft", "known_error": "In our tests on 74 crystals, 83 quadrupole couplings of various elements lay typically 10% from the measured ones, and within 25% four times in five, though small ones can be far off."}, "notes": ["The gradients are for atoms at rest. Vzz is the tensor's principal value of largest size. A coupling is the size of eQVzz/h, for the isotope's tabulated quadrupole moment Q (Stone, IAEA, INDC(NDS)-0833, 2021). A site's number counts its element's sites in the structure's order.", "Spin–orbit coupling is left out, which can move the gradients at and beside Hf. In our tests it moved some heavy elements' by next to nothing, and Bi's in Bi₂Se₃ by over half.", "The remaining notes are on the crystal's structure and ground state.", "The gap in r²SCAN is typically 20 to 30% too narrow, by our tests."], "caution": "The crystal's structure or ground state is in some doubt; see the notes after the results.", "values": {"sites": {"Hf1": {"Vzz_1e21_V_per_m2": -27.1, "asymmetry": 0.68, "isotope": "177Hf", "quadrupole_coupling_size_MHz": 2212, "highest_NQR_line_MHz": 451}, "Hf2": {"Vzz_1e21_V_per_m2": 22.9, "asymmetry": 0.29, "isotope": "177Hf", "quadrupole_coupling_size_MHz": 1866, "highest_NQR_line_MHz": 397}, "O1": {"Vzz_1e21_V_per_m2": 0.27, "asymmetry": 0.16, "isotope": "17O", "quadrupole_coupling_size_MHz": 0.17, "highest_NQR_line_MHz": 0.051}, "O2": {"Vzz_1e21_V_per_m2": -0.99, "asymmetry": 0.04, "isotope": "17O", "quadrupole_coupling_size_MHz": 0.613, "highest_NQR_line_MHz": 0.184}, "N": {"Vzz_1e21_V_per_m2": 0.74, "asymmetry": 0.37, "Vzz_axis": "at 79° to its shortest bond (to Hf)", "isotope": "14N", "quadrupole_coupling_size_MHz": 0.364, "highest_NQR_line_MHz": 0.307}}}, "structure": {"cell": {"a": 4.031, "b": 10.51, "c": 10.535}, "sites": [["Hf", "4c", 0, 0.1918, 0.25], ["Hf", "8f", 0, 0.1438, 0.5571], ["O", "4c", 0, 0.7519, 0.25], ["O", "8f", 0, 0.0436, 0.116], ["N", "8f", 0, 0.3008, 0.0789]], "relaxed_in": "r²SCAN", "starting_structure": "a calculated one from the Materials Project"}, "ground_state": {"method": "r²SCAN", "program": "dft", "energy_above_hull_meV_per_atom": 25, "magnetic_order": "none"}, "notes_on_the_results": {"notes": ["By Löwdin's projections, N's p orbital along the axis of Vzz holds 1.44 electrons, and the two across it 1.45 each on average. These counts move charge from anions to cations, so they compare only between sites with like neighbours, and to about 0.03 electron. In our tests an imbalance of under 0.2 electron followed the gradient poorly.", "The remaining notes are on the crystal's structure and ground state.", "The crystal lies 25 meV per atom above another structure of this formula, one from our own calculations in space group Cmc2_1."]}, "run_times": {"this_property": ["r²SCAN single point with electric field gradients (16 atoms, 180 k-points): 22 s on 4 vCPUs (AMD EPYC).", "r²SCAN single point (16 atoms, 180 k-points): 32 s on 4 vCPUs (AMD EPYC).", "Together these used 3.6 vCPU-minutes."]}}